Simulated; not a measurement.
{"formula": "LaCoGa2", "space_group": "Cmcm", "property": "orbital make-up of the electronic states", "method": {"name": "r²SCAN, with Löwdin's projections of the states", "program": "our DFT code", "known_error": "In our tests on 61 crystals, our DFT code and VASP agreed within 0.05 eV on a centre and 1 point on a share nine times in ten, but another choice of orbitals often changes a share by 10 to 60% of itself, and typically moves a centre by 0.1 eV, or by 0.3 for an early metal's d and 0.7 for a metal's p."}, "notes": ["Our DFT code projects the states on free atoms' orbitals, made orthogonal by Löwdin's method, and our own script averages over energy, so counts and shares are approximate.", "A shell's centre is the mean energy of the middle 80% of its filled states, over all its element's atoms, and its marks are the means around their 10% and 90% points. Its count includes its share of the bonds, so a formally empty shell has one too.", "Energies are from the Fermi level, and states are counted down to −12 eV, or −17 for La 5d, Ga 4s and Ga 4p. A shell may have gaps between its marks, so its centre is a mean and needn't be a level. Weight in a distant band can pull a mark far out, and the centre too.", "Densities of states are of both spins, and are converged to about 5%, except beside narrow peaks and in dips. Those at the Fermi level are averaged over about 0.1 eV, so beside a steep edge they take in its tail.", "The rest of the states lies in shells that aren't named, such as most elements' outer s, or in no orbital, as between the atoms. Most metals' empty p shells aren't projected on, so their neighbours' counts and shares take in part of that weight.", "The d shell of La is wide enough to take in part of the neighbours' states, so its weight in the filled states and at the Fermi level can be too high.", "The f shell of La is empty in the free atom, so its count is mixed in from other states, and its weight in the filled states and at the Fermi level depends much on the projection.", "The remaining notes are on the crystal's structure and ground state.", "r²SCAN puts the magnetic metals Cr, Fe and Co too low in energy beside many of their compounds, so one that has been made can seem unstable, most of all where that element is among its competing phases."], "caution": "The crystal's structure or ground state is in some doubt; see the notes after the results.", "values": {"filled_shells": {"La 5d": {"electrons_per_atom": 2.2, "centre_eV": -2.68, "lower_mark_eV": -7.0, "upper_mark_eV": -0.6}, "La 4f": {"electrons_per_atom": 0.2, "centre_eV": -1.52, "lower_mark_eV": -4.0, "upper_mark_eV": -0.4}, "Co 3d": {"electrons_per_atom": 8.0, "centre_eV": -1.55, "lower_mark_eV": -2.9, "upper_mark_eV": -0.7}, "Ga 4s": {"electrons_per_atom": 1.1, "centre_eV": -6.72, "lower_mark_eV": -9.0, "upper_mark_eV": -2.9}, "Ga 4p": {"electrons_per_atom": 2.1, "centre_eV": -3.0, "lower_mark_eV": -7.1, "upper_mark_eV": -0.7}}, "states_at_the_fermi_level_per_eV_per_atom": 0.58, "mean_states_per_eV_per_atom_in_ranges_from_the_fermi_level": {"−1.5 to 0 eV": 1.01, "−0.3 to 0 eV": 0.45, "0 to 0.3 eV": 0.7, "0 to 1.5 eV": 0.6}, "shares_at_the_fermi_level_percent": {"Co 3d": 32, "Ga 4p": 28, "La 5d": 27, "Ga 4s": 4, "La 4f": 3, "the rest": 7}, "states_at_the_fermi_level_per_eV_per_atom_of_its_element": {"La 5d": 0.62, "La 4f": 0.068, "Co 3d": 0.74, "Ga 4s": 0.046, "Ga 4p": 0.32}}, "structure": {"cell": {"a": 4.108, "b": 10.245, "c": 7.106}, "sites": [["La", "4c", 0, 0.0488, 0.25], ["Co", "4c", 0, 0.7951, 0.25], ["Ga", "8f", 0, 0.329, 0.0545]], "relaxed_in": "r²SCAN", "starting_structure": "a guess, made by putting other elements into a known structure and scaling its cell"}, "ground_state": {"method": "r²SCAN", "program": "our DFT code", "energy_above_hull_meV_per_atom": 162, "magnetic_order": "none"}, "notes_on_the_results": {"notes": ["Within 1.5 eV of the Fermi level the density of states, per eV and atom and averaged over about 0.1 eV, is highest (1.62) at −1.40 eV. It stays above half of that from −2.18 to −0.58 eV, which reaches beyond those 1.5 eV. Within 1.5 eV of the Fermi level it is lowest (0.34) at +0.80 eV.", "The remaining notes are on the crystal's structure and ground state.", "The crystal's relaxation began in space group P2_1/m with 8 atoms in the primitive cell, and ended within 0.03 Å of the higher symmetry of space group Cmcm.", "Another structure of this formula, one built by analogy with a form of SmCoGa₂, in space group Cmmm, lies 61 meV per atom below the crystal."]}, "run_times": {"this_property": ["Our DFT code, r²SCAN single point with density of states (8 atoms, 315 k-points, 2,210-point k-mesh for the density of states): 59 s on 16 vCPUs (Intel Xeon)."]}}